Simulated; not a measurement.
{"fragment": "Ti(cyclo[CCHCHCHCH])", "formula": "TiC5H4", "covered_by": "Si*, 12 in the cell, or 8.8 a nm²", "face": "C54-TiSi₂(111)", "about": "Part of a network of reactions for the thermal atomic layer deposition of TiSi2 on itself. The slab was cut from the crystal at rev-vdW-DF2's lattice (a = 4.805, b = 8.267, c = 8.541 Å), and is 6.9 Å thick, with its lowest 42% of atoms held and Si outermost. In rev-vdW-DF2 it had the lowest surface energy of 26 endings of 9 low-index faces that aren't polar, each in its smallest cell, at chemical potentials midway between those of the film's equilibria with its two neighbouring solids. In rev-vdW-DF2's tests of this slab with Cl, CO and an adatom, a finer k-mesh than the energies' moved an energy of adsorption by up to 0.01 eV (1.1%), a wider cell (where the site was the same) by 0.006 eV (0.5%), and more held layers by 0.04 eV (3.5%), where the percentages are of those energies' mean size. The film is taken to be this form of the crystal, though it may grow in another, or be amorphous.", "method": "Plane-wave PAW DFT in our DFT code. rev-vdW-DF2 made the structures and vibrations, from starts that learned potentials proposed, and r²SCAN+rVV10, optB88-vdW and RPBE are single points on those structures. optB88-vdW is close kin to rev-vdW-DF2, so their agreement shows little. RPBE has no dispersion, so it binds large fragments too weakly, to the slab and to each other. A star marks what is adsorbed. Energies are electronic, with no zero-point energy unless they say so. PET-MAD ran with D3 dispersion. The slab is Ti24Si48, with its lowest 30 atoms held, in a cell of 1.36 nm² by 25 Å, with a dipole correction. Its k-mesh is 2×2 shifted for structures and 3×3 for energies, which are extrapolated from a Gaussian smearing of 0.2 eV. Each energy had a search for lower electronic states. rev-vdW-DF2's also tested for a magnet, and the other methods have spin only where it found one. In a bond or a structure the slab's atoms are marked (s) and the layer's (l), and z is from the slab's highest atom under the layer alone. Atoms count as bonded within 1.22 times the sum of their covalent radii plus 0.1 Å, and hollows of different stacking aren't told apart. Wavenumbers are with the slab held still, so by the reduced mass the stretch of a bond to one of its atoms is too low, by up to about half where that atom is much the lighter. The layer is held still too, so the stretch of a heavy atom's bond to one of its light atoms can be several times too low. The layer serves as the surface. Its atoms stay near their places in the lowest arrangement found in which all touch the slab, and none of the slab's moves by over about 1.8 Å. Each energy is taken against that layer alone. Whatever the equation names is added to the whole layer. Whether such a layer would form, or last at a process's temperature, isn't tested here.", "the_layer_alone_in_rev-vdW-DF2": {"copies_by_their_bonds": {"Si to 4 Si and 2 Ti": 6, "Si to 2 Si and 1 Ti": 6}, "contacts_of_bonding_length_between_copies": {"Si–Si": 12}, "it_rebuilds_the_face": "It moves atoms of the slab by up to about 1.2 Å."}, "known_errors": ["Against 9 binding energies of H, O and small molecules on Ru, Rh and Ir, derived from measurements, the mean absolute error was 0.33 eV (29% of the mean size) in rev-vdW-DF2, 0.49 (43%) in r²SCAN+rVV10, 0.33 (29%) in optB88-vdW and 0.29 (25%) in RPBE. In rev-vdW-DF2, all of them were too strong. RPBE's error is mostly that of NH₃ and two alkanes, which it binds too weakly or not at all. In rev-vdW-DF2, 7 differences between them of over 0.2 eV (0.61 on average) were 25% off, and 100% had the right sign. So rev-vdW-DF2 missed our pass mark (0.2 eV and 25%, with differences under 50% off and 85% right in sign). Trends between faces are barely tested. No measured case had a halogen, a precursor or a large ligand, or was on Mo or a compound.", "In all 26 whole reactions that were checked against tabulated enthalpies (of metal halides, carbonyls and RuO₄), all four methods put the way from the gaseous precursor to the film too far uphill, by a mean 1.6 to 1.9 eV a molecule (47% to 57% of the mean size). Their spread doesn't show this error, and how it's shared among the steps is unknown.", "That check is of clean faces. Among spectators only two values were checked, water's binding among O on Ru and CO's barrier to burning among O on Rh (with 0.44 of a layer, against the measured 0.5), and the mean absolute error was 0.18 eV (20% of the mean size) in rev-vdW-DF2, 0.33 (37%) in r²SCAN+rVV10, 0.18 (21%) in optB88-vdW and 0.27 (30%) in RPBE. These are too few for a pass.", "A lower arrangement may exist. A fragment that is no step's reactant has seldom had such a start.", "Of 161 random states and tops on covered faces, a search twice as long from another seed found one lower by over 0.1 eV for 29 (18%), by 1.12 eV at most, and only a higher one for 25. It found one for 1 of the 2 that had none.", "In 14 random cases with no spin in the narrower cells, VASP's r²SCAN+rVV10 gave the saddles' heights over their two ends within 0.008 eV of this program's on average (1.0% of their mean size), and 0.04 eV at worst."], "search": "The learned potential PET-MAD relaxed 112 starts, and then 96 changes to the lowest. Another learned potential relaxed the lowest again, with more starts. DFT relaxed 2 of the proposed structures.", "reaction": "Ti(solid) + 5 CH4(g) → Ti(cyclo[CCHCHCHCH])* + 8 H2(g)", "its_energy_eV": {"covered": {"rev-vdW-DF2": 3.3, "r²SCAN+rVV10": 3.77, "optB88-vdW": 3.36, "RPBE": 4.82, "range": "1.52 eV, 40% of their mean size (0.47 eV without RPBE)", "signs": "agree"}, "clean": {"rev-vdW-DF2": 3.95, "r²SCAN+rVV10": 4.61, "optB88-vdW": 3.93, "RPBE": 5.23}}, "rise_from_the_clean_face_eV": {"rev-vdW-DF2": -0.66, "r²SCAN+rVV10": -0.84, "optB88-vdW": -0.56, "RPBE": -0.41, "range": "0.43 eV, 70% of their mean size (0.28 eV without RPBE)", "signs": "agree"}, "in_rev-vdW-DF2": {"bonded": "Ti to 5 Si and 1 Ti; C to 1 Si", "bonded_on_the_clean_face": "Ti to 4 Si and 2 Ti; C to 1 Si", "bonds_to_the_slab_Å": {"Ti1–Si(s)": [2.45, 2.72], "Ti1–Si(l)": [2.52, 2.6, 2.73], "Ti1–Ti(s)": [3.1], "C2–Si(l)": [1.87]}, "own_bonds_Å": {"Ti1–C2": 2.25, "Ti1–C3": 2.33, "C2–C3": 1.44, "Ti1–C5": 2.39, "C3–C5": 1.42, "Ti1–C7": 2.39, "C5–C7": 1.43, "Ti1–C9": 2.32, "C2–C9": 1.44, "C7–C9": 1.41}, "bader_charge_e": 0.15, "bader_charges_e": {"Ti1": 1.27, "C2": -0.81, "C3": -0.14, "C5": -0.13, "C7": -0.12, "C9": -0.15}, "work_function_eV": {"the_layer_alone": 5.03, "with_it": 4.63}, "structure_Å": "Ti1 0.00 0.00 1.35; C2 -1.35 1.23 2.65; C3 -0.01 1.61 3.02; H4 0.43 2.59 2.88; C5 0.63 0.49 3.60; H6 1.64 0.45 3.98; C7 -0.32 -0.58 3.65; H8 -0.14 -1.57 4.06; C9 -1.53 -0.13 3.08; H10 -2.42 -0.73 2.92; Ti(s) -1.75 0.18 -1.21; Si(s) 0.25 -1.34 -1.00; Si(s) 0.39 2.02 0.01; Si(l) 2.35 0.21 0.46; Si(l) 1.17 -2.31 1.07; Si(l) -2.04 1.79 1.00"}, "run_times": ["a search for a fragment's layers with the learned potential PET-MAD (102 atoms): 2,171 s on 16 vCPUs (AMD EPYC).", "anneals by molecular dynamics, and relaxations with a learned potential, and not DFT (84 atoms): 143 s on one shared H100.", "relaxations with a learned potential, and not DFT, 2 runs (84 to 94 atoms): 1 to 38 s each on one shared H100.", "rev-vdW-DF2 relaxation of a slab in our DFT code, 5 runs (84 to 94 atoms): 48 to 278 s each on 16 vCPUs (AMD EPYC, Intel Xeon).", "rev-vdW-DF2 single point on a slab in our DFT code, with a search for lower electronic states, 4 runs (84 to 94 atoms): 19 to 578 s each on 16 vCPUs (AMD EPYC).", "a search for a fragment's poses with the learned potential PET-MAD (94 atoms): 900 s on 16 vCPUs (AMD EPYC).", "r²SCAN+rVV10 single point on a slab in our DFT code, with a search for lower electronic states, 2 runs (84 to 94 atoms): 125 to 130 s each on 16 vCPUs (AMD EPYC).", "optB88-vdW single point on a slab in our DFT code, with a search for lower electronic states, 2 runs (84 to 94 atoms): 60 to 71 s each on 16 vCPUs (Intel Xeon).", "RPBE single point on a slab in our DFT code, with a search for lower electronic states, 2 runs (84 to 94 atoms): 36 to 77 s each on 16 vCPUs (AMD EPYC, Intel Xeon).", "rev-vdW-DF2 force constants of an adsorbate by finite differences in our DFT code, 2 runs (94 atoms): 372 to 483 s each on 16 vCPUs (AMD EPYC)."]}